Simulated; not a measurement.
{"title": "Selective deposition: binding and first reactions of AlMe₂(OiPr) [isopropoxodimethylaluminium] on methylated amorphous SiO₂ (a model of SiOCH), with 2.8 Si–CH₃ and 1.4 OH per nm²", "notation": "A star marks what is bound to the surface. Me is methyl and OiPr is isopropoxo.", "series": [{"series": "Selective deposition: AlMe₂(OiPr) [isopropoxodimethylaluminium] on each surface", "what_changes": "the surface"}, {"series": "Selective deposition: each precursor on methylated amorphous SiO₂ (a model of SiOCH), with 2.8 Si–CH₃ and 1.4 OH per nm²", "what_changes": "the precursor"}], "method": {"slab": "The slab was cut from a glass that the learned potential PET-MAD-S 1.6 quenched from the melt, and that r²SCAN+rVV10 relaxed to zero stress. Its lower part is held, and the cut bonds there are capped with H or OH. That potential chose which silanols to condense, and CH₃ then took the place of four of the six OH that were left. One OH lies in the open, and the other is sheltered, on a Si that also bears a CH₃. r²SCAN+rVV10 relaxed that, and found none of a learned potential's annealed forms lower. For this record DFT relaxed all but the 34 held atoms of the slab's 109 (Si₂₉C₄H₂₀O₅₆), in a periodic cell of 12.05 by 12.04 Å at 91° (1.45 nm²) that is 32.5 Å high.", "dft": "Plane-wave PAW DFT, with a cutoff of 540 eV (around which the plane waves fade out), the Γ point alone, Gaussian smearing of 0.01 eV and a dipole correction. Each gas is one molecule in a box, at the same cutoff. Structures were converged on r²SCAN+rVV10's own forces, to 0.03 eV/Å unless a doubt says otherwise, by our optimiser, in which a learned potential only chooses the next point. Each energy is then a single point with a search for lower electronic states, magnetic ones included. The values in HSE06-D3(BJ), optB88-vdW, rev-vdW-DF2 and ωB97M-V are such single points on r²SCAN+rVV10's structures, and not those methods' own minima or saddles.", "search_for_poses": "Poses of the whole molecule were proposed by the learned potential PET-MAD-S 1.6.0 and another learned potential, from 240 starts and by brief heating. DFT relaxed 7 of the lowest. The bound state is the lowest that stayed whole, of those and of the reactions' own starts, and a lower one may exist.", "search_for_reactions": "The sorts of reaction were chosen by rule, from the molecule's groups and the face's sites. Each was searched with the potential PET-MAD (PET-MAD-S 1.6, learned from r²SCAN without spin), with D3(BJ) added, from many docked starts at a few sites of each kind and from the lowest poses, by climbing from half-made bonds and by driving them. A second search with a learned potential proposed further paths. DFT followed the likeliest paths of the likeliest sorts, going by their tops and by how firmly their products are held. A product is its own path's, and a lower one may lie at another site. A saddle has a negative curvature in DFT, and was followed down on both sides. No barrier was searched for between the gas, the bound state and a path's own start. A lower path, or another reaction altogether, may exist.", "warnings": "The optimiser's points go through the program's interface for dynamics, which can warn of a trajectory's energy whenever the search jumps to an unrelated structure. A real change of electronic state at a given structure shows against its single point, and is then listed as a doubt.", "states": "All of these are r²SCAN+rVV10's, unless a key names another method. An atom's number is its place in the cell, and a bonded neighbour is any atom within about 1.3 times the sum of the covalent radii, which at a saddle can be a mere contact. Energies count from the surface before the step, with any arriving gas far away. An imaginary wavenumber is from DFT's curvature along a direction that the optimiser's model gave, so its size is a lower limit. A slab's gap and edges are those of the whole thin slab at its k-points, surface states and underside included, so they aren't the material's own. Where a molecule has no bound empty level, its LUMO is a state of its box. The dipole is the whole cell's, and is positive where its positive end is on top. Positions are those of the molecule and the atoms that hold it, with the vacuum along +z."}, "known_errors": ["This method's transition states missed our check against measurements: r²SCAN+rVV10 put 18 of 19, mostly of small molecules on silicon and metals, lower against the gas than experiments do, and was off by 0.38 eV on average (76% of their mean size, or 3.7 decades in a rate at 250 °C), and rev-vdW-DF2 by 0.30 eV (59%). A second check judged r²SCAN+rVV10's mean errors by pass marks that we fixed beforehand. Its measurements are mostly of small molecules, and its desorptions mostly of weakly bound ones, near 200 K. The 55 free-energy barriers to desorption from metals were 22% off, mostly too high, which passes, but is no better than guessing one value for all (rev-vdW-DF2 was 30% off, mostly too low, and misses). Without Au and Ag r²SCAN+rVV10's error is 32%, which would miss. The 31 on bare oxides and graphite were 18% off, which passes (rev-vdW-DF2 was 29% off, and misses). The 20 prefactors of desorption were 1.5 decades off, mostly too high, which only just passes, but is no better than guessing one value for all. The 16 free-energy barriers to a first reaction on metals were 26% off, mostly too low, which misses (rev-vdW-DF2 was 26% off, mostly too low, and misses). The 14 free-energy barriers to a layer's decomposition on metals were 51% off, mostly too high, which misses, and is no better than guessing one value for all (rev-vdW-DF2 was 50% off, and misses). The worst was four times too high, in a perfect layer that left its fragments no free site, and 3 more layers gave no value. The 10 chances that a precursor reacts at a collision were 4.2 decades off, too high in 8, which misses, and is no better than guessing one value for all (rev-vdW-DF2 was 4.0 decades off, too high in 8, and misses). About half of those references are our estimates from the dose that saturates a face, whereas the calculation is for its best site. The 12 chances that H₂ or CH₄ reacts at a collision with a metal were 1.6 decades off, too high in 12, which passes (rev-vdW-DF2 was 1.0 decades off, too high in 10, and passes). The 43 full layers' densities were 27% off, which misses. On metals the outcome was right for 42 of 43 molecules that react on heating, and 18 of 27 that leave whole, which misses. Another 5 of its slowest cases hadn't ended. No rate was checked for a precursor of Mo, Ru or Hf, on a native oxide, or for any precursor on a layer.", "In r²SCAN+rVV10, 39 bound states moved by 0.02 eV on average (1% of the binding), and by 0.2 eV at most. The tops of 34 fastest reactions moved by 0.11 eV (11% of the barrier): four were lower by 0.1 to 0.5 eV, and three were higher, the worst by 0.8 and 1.2 eV. Once a slower reaction's top fell by 0.5 eV, which made it the fastest. Both searches share their potentials and their rules for sites, so they can miss the same path.", "Outside the rates, energies are electronic ones, extrapolated to no smearing, with no zero-point, thermal or entropy terms and no spin–orbit coupling. They hold for this slab and coverage, and the slab's size wasn't varied for this case.", "The face is one ideal slab, without steps, defects or impurities other than any that its description names, and it carries one such molecule in each cell.", "These are calculated steps on ideal slabs, and no forecast of whether or where a film grows, even where the methods agree. A rule that we built on such steps called 22 of 50 published cases of selective deposition rightly (44%), where always saying “no selectivity” gets 25.", "The SiOCH slab may not be in its lowest form. "], "doubts": ["This is one patch of 1.5 nm² of one glass, whose sites differ from each other and from other patches'. It has strained small rings, and hollows about 5 Å deep. Its methyls are all on top, where a real low-k film also has them inside, and often pores."], "binding": {"value": {"quantity": "adsorption energy, which is negative where it binds. With its sign turned it's the barrier to desorption, if none lies in the way of adsorption", "eV": {"r²SCAN+rVV10": -1.47, "HSE06-D3(BJ)": -1.52, "optB88-vdW": -1.4, "rev-vdW-DF2": -1.03, "ωB97M-V": -1.58}, "agreement": "The slab's 5 methods with dispersion agree on the sign, and span 0.55 eV, or 37% of r²SCAN+rVV10's value."}, "relaxed_poses_above_the_lowest_in_r²SCAN+rVV10_eV": "0.00 (it reacted), 0.03, 0.15, 0.15, 0.15, 0.23, 0.49. These are the relaxations' own energies, before any search for a lower magnetic state.", "held_by": "1 bond between its Al and the face's O and 1 bond between its O and the face's Si", "shortest_distances_Å": {"its Al to the face's O": 1.84, "its O to the face's Si": 1.77}, "its_most_stretched_bond": "Al–O, by 9%", "states": {"the surface alone": {"bonded_neighbours_Å": {"O56": "Si62 1.64, Si41 1.64", "Si62": "O68 1.62, O49 1.63, O89 1.64, O56 1.64"}, "bader_charges_e": {"O56": -1.68, "Si62": 3.34}, "gap_eV": {"r²SCAN+rVV10": 6.29, "HSE06-D3(BJ)": 7.33}, "band_edges_from_the_vacuum_eV": {"r²SCAN+rVV10": {"highest_filled": -7.73, "lowest_empty": -1.43}, "HSE06-D3(BJ)": {"highest_filled": -8.57, "lowest_empty": -1.24}}, "dipole_e_Å": -0.13}, "the free molecule": {"bonded_neighbours_Å": {"Al110": "O122 1.70, C111 1.94, C115 1.95", "O122": "C120 1.42, Al110 1.70"}, "bader_charges_e": {"Al110": 2.4, "O122": -1.43}, "homo_lumo_gap_eV": {"r²SCAN+rVV10": 5.97, "HSE06-D3(BJ)": 6.39}}, "the bound molecule": {"bonded_neighbours_Å": {"O56": "Si41 1.63, Si62 1.86, Al110 1.84", "Si62": "O68 1.64, O89 1.66, O49 1.68, O122 1.77, O56 1.86", "Al110": "O56 1.84, O122 1.85, C111 1.91, C115 1.95", "O122": "C120 1.47, Si62 1.77, Al110 1.85"}, "bader_charges_e": {"O56": -1.7, "Si62": 3.35, "Al110": 2.46, "O122": -1.47, "sum over the atoms from the gas": 0.07}, "gap_eV": {"r²SCAN+rVV10": 5.11, "HSE06-D3(BJ)": 5.92}, "dipole_e_Å": 0.02}}, "vibrations": {"method": "r²SCAN+rVV10, harmonic, with imaginary wavenumbers written as negative", "moving_atoms": "C5H13AlO3Si2", "zero_point_energy_less_the_reactants_eV": 0.16, "wavenumbers_per_cm": [3219, 3127, 3123, 3114, 3106, 3103, 3098, 3082, 3069, 3046, 3026, 3022, 2995, 1514, 1490, 1481, 1469, 1463, 1450, 1446, 1436, 1404, 1391, 1379, 1369, 1237, 1197, 1194, 1178, 1127, 1015, 990, 953, 933, 926, 861, 788, 752, 730, 720, 711, 701, 681, 671, 647, 626, 603, 572, 549, 496, 470, 409, 397, 373, 347, 325, 317, 290, 282, 266, 237, 217, 196, 188, 179, 162, 152, 129, 115, 107, 95, 79]}, "positions_Å": "Si41 1.20 3.36 11.49; O49 1.65 6.50 11.47; O56 1.60 4.38 12.69; Si62 1.47 6.19 13.11; O68 -0.02 6.01 13.78; O89 1.76 7.78 13.48; Al110 2.69 3.77 14.04; C111 4.47 3.45 13.40; H112 5.20 3.79 14.13; H113 4.67 4.02 12.49; H114 4.69 2.40 13.20; C115 1.77 2.62 15.33; H116 0.81 3.05 15.62; H117 2.35 2.42 16.23; H118 1.62 1.65 14.83; C119 4.37 7.06 15.05; C120 3.16 6.30 15.51; C121 3.48 5.28 16.58; O122 2.57 5.59 14.36; H123 4.84 7.55 15.90; H124 4.08 7.81 14.34; H125 5.09 6.38 14.58; H126 2.39 6.98 15.88; H127 2.60 4.74 16.93; H128 4.22 4.56 16.22; H129 3.92 5.80 17.44"}, "reactions": [{"sort": "exchange of its OiPr with the face's O–H", "equation": "O–H* + AlMe₂(OiPr) → O–AlMe₂* + iPrOH", "reacting_bonds": {"where_the_path's_search_began": "at an OH bonded to one Si, with that group's own hydrogen", "bonds_to_form": ["H107–O122", "Al110–O106"], "bonds_to_break": ["O106–H107"], "bonds_free_to_break_or_stay": ["Al110–O122"]}, "outcome": "No barrier was found along this path. DFT followed it downhill to the reacted state. It starts 0.33 eV below the reactants apart, with the gas's nearest atom 2.7 Å from one of the surface's.", "values": [{"quantity": "reaction energy with all the products on the surface, from the reactants apart", "eV": {"r²SCAN+rVV10": -2.03, "HSE06-D3(BJ)": -2.09, "optB88-vdW": -2.13, "rev-vdW-DF2": -1.84, "ωB97M-V": -2.05}, "agreement": "The slab's 5 methods with dispersion agree on the sign, and span 0.29 eV, or 14% of r²SCAN+rVV10's value."}, {"quantity": "reaction energy with the by-product in the gas, from the reactants apart", "eV": {"r²SCAN+rVV10": -0.56, "HSE06-D3(BJ)": -0.65, "optB88-vdW": -0.62, "rev-vdW-DF2": -0.51, "ωB97M-V": -0.59}, "agreement": "The slab's 5 methods with dispersion agree on the sign, and span 0.14 eV, or 25% of r²SCAN+rVV10's value."}, {"quantity": "desorption energy of the by-product, which includes the surface's relaxation afterwards, with no barrier searched for", "eV": {"r²SCAN+rVV10": 1.47, "HSE06-D3(BJ)": 1.43, "optB88-vdW": 1.51, "rev-vdW-DF2": 1.33, "ωB97M-V": 1.46}, "agreement": "The slab's 5 methods with dispersion agree on the sign, and span 0.18 eV, or 12% of r²SCAN+rVV10's value."}], "states": [{"state": "the path's start", "is": "no minimum, but the point from which DFT's free relaxation began, as the potential's search placed it", "energy_eV": -0.33, "lengths_Å": {"H107–O122": 2.92, "Al110–O106": 3.71, "O106–H107": 0.96, "Al110–O122": 1.71}}, {"state": "the path's end", "is": "a minimum", "energy_eV": -2.03, "lengths_Å": {"H107–O122": 0.97, "Al110–O106": 1.74, "O106–H107": 2.93, "Al110–O122": 1.94}, "bonded_neighbours_Å": {"O106": "Si71 1.57, Al110 1.74", "H107": "O122 0.97", "Al110": "O106 1.74, O122 1.94, C115 1.96, C111 1.96", "O122": "H107 0.97, C120 1.49, Al110 1.94"}, "bader_charges_e": {"O106": -1.7, "H107": 0.6, "Al110": 2.47, "O122": -1.23}, "gap_eV": {"r²SCAN+rVV10": 4.52, "HSE06-D3(BJ)": 5.39}, "dipole_e_Å": -0.25}, {"state": "the surface after the step", "is": "a minimum", "lengths_Å": {"Al110–O106": 1.71}, "bonded_neighbours_Å": {"O106": "Si71 1.59, Al110 1.71", "Al110": "O106 1.71, C115 1.94, C111 1.94"}, "bader_charges_e": {"O106": -1.7, "Al110": 2.41}, "gap_eV": {"r²SCAN+rVV10": 5.29, "HSE06-D3(BJ)": 6.1}, "band_edges_from_the_vacuum_eV": {"r²SCAN+rVV10": {"highest_filled": -6.61, "lowest_empty": -1.33}, "HSE06-D3(BJ)": {"highest_filled": -7.24, "lowest_empty": -1.13}}, "dipole_e_Å": -0.04}, {"state": "the leaving gas", "is": "a molecule of C₃H₈O", "lengths_Å": {"H107–O122": 0.96}, "bonded_neighbours_Å": {"H107": "O122 0.96", "O122": "H107 0.96, C120 1.43"}, "bader_charges_e": {"H107": 0.55, "O122": -1.11}, "homo_lumo_gap_eV": {"r²SCAN+rVV10": 6.31, "HSE06-D3(BJ)": 6.9}}], "positions_Å": {"the surface after the step": "Si71 10.34 0.72 14.52; O106 11.24 0.92 15.82; Al110 12.43 1.74 16.73; C111 11.91 2.17 18.55; H112 11.66 1.27 19.11; H113 11.01 2.80 18.57; H114 12.69 2.70 19.11; C115 14.16 2.04 15.91; H116 14.71 1.10 15.80; H117 14.79 2.71 16.50; H118 14.07 2.46 14.90"}}, {"sort": "exchange of its Me with the face's O–H", "equation": "O–H* + AlMe₂(OiPr) → O–AlMe(OiPr)* + CH₄", "reacting_bonds": {"where_the_path's_search_began": "at an OH bonded to one Si, with that group's own hydrogen", "bonds_to_form": ["H107–C111", "Al110–O106"], "bonds_to_break": ["O106–H107", "Al110–C111"]}, "outcome": "One saddle was found on the path.", "values": [{"quantity": "barrier, from the bound molecule to the highest saddle", "eV": {"r²SCAN+rVV10": 0.71, "HSE06-D3(BJ)": 0.72, "optB88-vdW": 0.53, "rev-vdW-DF2": 0.4, "ωB97M-V": 0.94}, "agreement": "The slab's 5 methods with dispersion span 0.54 eV, or 76% of r²SCAN+rVV10's value."}, {"quantity": "energy of the highest saddle, from the reactants apart", "eV": {"r²SCAN+rVV10": -0.75, "HSE06-D3(BJ)": -0.8, "optB88-vdW": -0.87, "rev-vdW-DF2": -0.63, "ωB97M-V": -0.64}, "agreement": "The slab's 5 methods with dispersion agree on the sign, and span 0.24 eV, or 32% of r²SCAN+rVV10's value."}, {"quantity": "reaction energy with all the products on the surface, from the reactants apart", "eV": {"r²SCAN+rVV10": -2.47, "HSE06-D3(BJ)": -2.5, "optB88-vdW": -2.64, "rev-vdW-DF2": -2.32, "ωB97M-V": -2.49}, "agreement": "The slab's 5 methods with dispersion agree on the sign, and span 0.32 eV, or 13% of r²SCAN+rVV10's value."}, {"quantity": "reaction energy with the by-product in the gas, from the reactants apart", "eV": {"r²SCAN+rVV10": -2.27, "HSE06-D3(BJ)": -2.29, "optB88-vdW": -2.42, "rev-vdW-DF2": -2.16, "ωB97M-V": -2.3}, "agreement": "The slab's 5 methods with dispersion agree on the sign, and span 0.26 eV, or 11% of r²SCAN+rVV10's value."}, {"quantity": "desorption energy of the by-product, which includes the surface's relaxation afterwards, with no barrier searched for", "eV": {"r²SCAN+rVV10": 0.2, "HSE06-D3(BJ)": 0.2, "optB88-vdW": 0.22, "rev-vdW-DF2": 0.16, "ωB97M-V": 0.2}, "agreement": "The slab's 5 methods with dispersion agree on the sign, and span 0.06 eV, or 30% of r²SCAN+rVV10's value."}], "states": [{"state": "the saddle", "is": "a saddle", "energy_eV": -0.75, "lengths_Å": {"H107–C111": 1.57, "Al110–O106": 1.9, "O106–H107": 1.12, "Al110–C111": 2.09}, "angles_deg": {"O106–H107–C111": 150, "Al110–C111–H107": 59, "H107–O106–Al110": 70, "C111–Al110–O106": 81}, "imaginary_wavenumber_per_cm": 804, "bonded_neighbours_Å": {"O106": "H107 1.12, Si71 1.63, Al110 1.90", "H107": "O106 1.12, Al110 1.84", "Al110": "O122 1.70, O106 1.90, H107 1.84, C115 1.94, C111 2.09", "C111": "H112 1.09, H114 1.10, H113 1.10, Al110 2.09"}, "bader_charges_e": {"O106": -1.57, "H107": 0.54, "Al110": 2.48, "C111": -0.69}, "gap_eV": {"r²SCAN+rVV10": 4.63, "HSE06-D3(BJ)": 5.63}, "dipole_e_Å": -0.34}, {"state": "the path's end", "is": "a minimum", "energy_eV": -2.47, "lengths_Å": {"H107–C111": 1.09, "Al110–O106": 1.7, "O106–H107": 2.55, "Al110–C111": 3.08}, "bonded_neighbours_Å": {"O106": "Si71 1.59, Al110 1.70", "H107": "C111 1.09", "Al110": "O122 1.68, O106 1.70, C115 1.93", "C111": "H112 1.09, H113 1.09, H107 1.09, H114 1.09"}, "bader_charges_e": {"O106": -1.7, "H107": 0.01, "Al110": 2.48, "C111": -0.02}, "gap_eV": {"r²SCAN+rVV10": 5.22, "HSE06-D3(BJ)": 6.21}, "dipole_e_Å": -0.1}, {"state": "the surface after the step", "is": "a minimum", "lengths_Å": {"Al110–O106": 1.7}, "bonded_neighbours_Å": {"O106": "Si71 1.59, Al110 1.70", "Al110": "O122 1.68, O106 1.70, C115 1.93"}, "bader_charges_e": {"O106": -1.7, "Al110": 2.48}, "gap_eV": {"r²SCAN+rVV10": 5.28, "HSE06-D3(BJ)": 6.26}, "band_edges_from_the_vacuum_eV": {"r²SCAN+rVV10": {"highest_filled": -6.71, "lowest_empty": -1.44}, "HSE06-D3(BJ)": {"highest_filled": -7.48, "lowest_empty": -1.21}}, "dipole_e_Å": -0.13}]}], "other_sorts_that_were_searched": [{"sort": "a reaction in which the face's Si–O bond parts", "equation": "AlMe₂(OiPr) → AlC₅H₁₃O*, with new covalent bonds", "outcome": "A proposed pose had this reaction, but DFT found no way to it from the gas."}], "rates": {"about": "Rates are by transition-state theory, from each named method's energies on r²SCAN+rVV10's structures, with a value for each temperature. The spread is the range of the methods' logarithms. rev-vdW-DF2 and optB88-vdW are close kin, so their agreement shows little. Gases are ideal, with their translation, rigid rotation, symmetry number and spin. Calculated vibrations are r²SCAN+rVV10's harmonic ones, of the whole molecule and of the surface's light atoms that it engages. A small imaginary one counts as real, and any under 50 cm⁻¹ is raised to that. Estimated vibrations come from a rule of ours, which turns a gas's rigid motions into soft vibrations and is fitted to calculated ones, so their prefactors are only typical ones. On 919 calculated states, most of them outside that fit, it misses the free energy's thermal part by 12% on average (about 13-fold in a rate at 280 °C), and by far more with bulky ligands, so it's shifted to match a like calculated state where there is one. Every site is taken to cover 0.2 nm², to match the calculated one, to ignore its neighbours and to trap each molecule that strikes it while it's empty. Desorption follows from that by detailed balance. “At once” marks a constant over kT/h, about 10¹³ s⁻¹, where this theory fails and no spread is given. A reaction's rate is how fast an unreacted site is converted for good, if that were its only reaction. A product can fall back until its by-product leaves, or until a further step uses it up, which is assumed to take a second. Only the time that a site spends unreacted is counted, so a rate can exceed that step's. A reaction with no barrier, whose product lies below the bound molecule, is taken straight from the gas, with no wait as that molecule, so its rate is an upper limit. The rate includes the wait for a molecule, so it can't exceed the collisions, and methods that all reach that limit may still differ on the barrier. Tunnelling, other conformers and a weakly bound molecule's free gliding are left out, so the spread isn't the whole error. These are single steps on an ideal face, and not rates of growth.", "celsius": [150, 250, 350, 450], "gas_pressure_Pa": 10, "log10_collisions_with_a_site_per_second": [4.4, 4.3, 4.3, 4.3], "the_whole_molecule": {"vibrations": "calculated", "entropy_of_adsorption_J_per_mol_K_at_250_C_and_1_bar": -266, "desorption": {"log10_prefactor_per_second_at_250_C": 22.0, "arrhenius_activation_energy_eV_at_250_C": {"r²SCAN+rVV10": 1.31, "optB88-vdW": 1.24, "HSE06-D3(BJ)": 1.36, "ωB97M-V": 1.42}, "log10_rate_constant_per_second": {"r²SCAN+rVV10": [6.4, 9.4, 11.4, 12.9], "rev-vdW-DF2": [11.6, "at once", "at once", "at once"], "optB88-vdW": [7.3, 10.1, 12.0, "at once"], "HSE06-D3(BJ)": [5.8, 8.9, 11.0, 12.5], "ωB97M-V": [5.1, 8.3, 10.5, 12.1], "spread": [6.5, null, null, null]}}, "log10_share_of_sites_taken_if_it_did_not_react": {"r²SCAN+rVV10": [-2.1, -5.1, -7.1, -8.6], "rev-vdW-DF2": [-7.2, -9.3, -10.7, -11.6], "optB88-vdW": [-2.9, -5.8, -7.7, -9.1], "HSE06-D3(BJ)": [-1.4, -4.6, -6.7, -8.2], "ωB97M-V": [-0.8, -4.0, -6.2, -7.8], "spread": [6.4, 5.3, 4.5, 3.8]}}, "reactions": [{"equation": "O–H* + AlMe₂(OiPr) → O–AlMe₂* + iPrOH", "note": "No barrier was found on the path to its product, so its rate is an upper limit.", "vibrations": "calculated", "desorption_of_its_by_product": {"log10_prefactor_per_second_at_250_C": 18.1, "arrhenius_activation_energy_eV_at_250_C": {"r²SCAN+rVV10": 1.35, "rev-vdW-DF2": 1.21, "optB88-vdW": 1.39, "HSE06-D3(BJ)": 1.31, "ωB97M-V": 1.34}, "log10_rate_constant_per_second": {"r²SCAN+rVV10": [2.0, 5.1, 7.2, 8.6], "rev-vdW-DF2": [3.6, 6.4, 8.3, 9.6], "optB88-vdW": [1.5, 4.7, 6.8, 8.4], "HSE06-D3(BJ)": [2.4, 5.4, 7.5, 8.9], "ωB97M-V": [2.1, 5.2, 7.2, 8.7], "spread": [2.1, 1.7, 1.5, 1.2]}}, "log10_chance_that_a_colliding_molecule_reacts_before_it_leaves": {"r²SCAN+rVV10": [0.0, 0.0, 0.0, 0.0], "rev-vdW-DF2": [0.0, 0.0, 0.0, 0.0], "optB88-vdW": [0.0, 0.0, 0.0, 0.0], "HSE06-D3(BJ)": [0.0, 0.0, 0.0, 0.0], "ωB97M-V": [0.0, 0.0, 0.0, 0.0], "spread": [0.0, 0.0, 0.0, 0.0]}, "log10_rate_per_site_per_second_if_it_were_the_only_reaction": {"r²SCAN+rVV10": [4.4, 4.3, 4.3, 4.3], "rev-vdW-DF2": [4.4, 4.3, 4.3, 4.3], "optB88-vdW": [4.4, 4.3, 4.3, 4.3], "HSE06-D3(BJ)": [4.4, 4.3, 4.3, 4.3], "ωB97M-V": [4.4, 4.3, 4.3, 4.3], "spread": [0.0, 0.0, 0.0, 0.0]}}, {"equation": "O–H* + AlMe₂(OiPr) → O–AlMe(OiPr)* + CH₄", "vibrations": "calculated and estimated", "over_its_transition_state_from_the_bound_molecule": {"log10_prefactor_per_second_at_250_C": 13.1, "log10_rate_constant_per_second": {"r²SCAN+rVV10": [4.7, 6.3, 7.4, 8.2], "rev-vdW-DF2": [8.4, 9.3, 9.9, 10.3], "optB88-vdW": [6.9, 8.0, 8.8, 9.4], "HSE06-D3(BJ)": [4.6, 6.2, 7.3, 8.1], "ωB97M-V": [2.0, 4.1, 5.5, 6.6], "spread": [6.4, 5.2, 4.4, 3.7]}}, "log10_rate_per_site_per_second_if_it_were_the_only_reaction": {"r²SCAN+rVV10": [2.6, 1.2, 0.2, -0.4], "rev-vdW-DF2": [1.2, 0.0, -0.8, -1.3], "optB88-vdW": [3.8, 2.3, 1.1, 0.4], "HSE06-D3(BJ)": [3.2, 1.7, 0.6, -0.1], "ωB97M-V": [1.2, 0.1, -0.7, -1.2], "spread": [2.6, 2.3, 1.9, 1.7]}}]}, "run_times": ["placing of the adsorbate's starts, by geometry alone: 8 s on 4 vCPUs (Intel Xeon).", "relaxations with a learned potential, and not DFT, 2 runs (129 atoms): 2 to 58 s each on one shared H100.", "anneals by molecular dynamics, and relaxations with a learned potential, and not DFT, 4 runs (117 to 129 atoms): 23 to 82 s each on one shared H100.", "search for poses with the learned potential PET-MAD-S 1.6.0 and D3 (129 atoms): 1,270 s on 16 vCPUs (AMD EPYC).", "r²SCAN+rVV10 relaxation, with the learned potential PET-MAD choosing the steps, 18 runs (109 to 129 atoms): 41 to 1,140 s each on 16 vCPUs (AMD EPYC, Intel Xeon).", "r²SCAN+rVV10 single point, with a search for lower electronic states, 17 runs (109 to 129 atoms): 45 to 369 s each on 16 vCPUs (AMD EPYC, Intel Xeon).", "r²SCAN+rVV10 relaxation of a molecule in the DFT code, with the learned potential PET-MAD choosing the steps, 3 runs (5 to 20 atoms): 45 to 69 s each on 8 vCPUs (Intel Xeon).", "r²SCAN+rVV10 single point of a molecule in the DFT code, with a search for lower electronic states, 3 runs (5 to 20 atoms): 15 to 152 s each on 8 vCPUs (AMD EPYC, Intel Xeon).", "search for the step's paths with the learned potential PET-MAD and D3(BJ), 2 runs (129 atoms): 3,166 to 4,190 s each on 32 vCPUs (Intel Xeon).", "first guesses at the step's saddles with the learned potential PET-MAD and D3(BJ), 2 runs (129 atoms): 450 to 451 s each on 16 vCPUs (AMD EPYC).", "searches for saddles and their ends with a learned potential, and not DFT, 6 runs (129 atoms): 30 to 321 s each on one shared H100.", "turning groups about their bonds, with no energies, 2 runs: 2 s each on 4 vCPUs (AMD EPYC).", "checks of the proposed structures with the learned potential PET-MAD and D3(BJ), 2 runs (129 atoms): 375 to 428 s each on 8 vCPUs (AMD EPYC).", "r²SCAN+rVV10 search for saddles and their ends in the DFT code, with the learned potential PET-MAD choosing the steps, 3 runs (129 atoms): 727 to 1,019 s each on 32 vCPUs (AMD EPYC).", "rev-vdW-DF2 single point of a molecule in the DFT code, with a search for lower electronic states, 3 runs (5 to 20 atoms): 10 to 150 s each on 8 vCPUs (AMD EPYC, Intel Xeon).", "optB88-vdW single point of a molecule in the DFT code, with a search for lower electronic states, 3 runs (5 to 20 atoms): 17 to 136 s each on 8 vCPUs (AMD EPYC, Intel Xeon).", "HSE06-D3(BJ) single point of a molecule in the DFT code, with a search for lower electronic states (20 atoms): 12 s on one H100.", "ωB97M-V single point of a molecule in the DFT code, with a search for lower electronic states (20 atoms): 17 s on one H100.", "HSE06-D3(BJ) single point of a molecule in the DFT code, with a search for lower electronic states, 2 runs (5 to 12 atoms): 64 to 147 s each on 8 vCPUs (Intel Xeon).", "ωB97M-V single point of a molecule in the DFT code, with a search for lower electronic states, 2 runs (5 to 12 atoms): 176 to 328 s each on 8 vCPUs (Intel Xeon).", "rev-vdW-DF2 single point, with a search for lower electronic states, 3 runs (109 to 129 atoms): 34 to 183 s each on 16 vCPUs (AMD EPYC, Intel Xeon).", "optB88-vdW single point, with a search for lower electronic states, 3 runs (109 to 129 atoms): 43 to 67 s each on 16 vCPUs (AMD EPYC).", "HSE06-D3(BJ) single point, with a search for lower electronic states (109 atoms): 16 s on one H200.", "ωB97M-V single point, with a search for lower electronic states (109 atoms): 32 s on one H200.", "rev-vdW-DF2 single points on 2 structures in the DFT code, with a search for lower electronic states (129 atoms): 111 s on 16 vCPUs (AMD EPYC).", "optB88-vdW single points on 2 structures in the DFT code, with a search for lower electronic states (129 atoms): 318 s on 16 vCPUs (Intel Xeon).", "HSE06-D3(BJ) single points on 2 structures in the DFT code, with a search for lower electronic states (129 atoms): 800 s on 16 vCPUs (Intel Xeon).", "ωB97M-V single points on 2 structures in the DFT code, with a search for lower electronic states (129 atoms): 964 s on 16 vCPUs (AMD EPYC).", "rev-vdW-DF2 single points on 4 structures in the DFT code, with a search for lower electronic states (129 atoms): 223 s on 16 vCPUs (AMD EPYC).", "optB88-vdW single points on 4 structures in the DFT code, with a search for lower electronic states (129 atoms): 180 s on 16 vCPUs (AMD EPYC).", "HSE06-D3(BJ) single points on 4 structures in the DFT code, with a search for lower electronic states (129 atoms): 1,783 s on 16 vCPUs (Intel Xeon).", "ωB97M-V single points on 4 structures in the DFT code, with a search for lower electronic states (129 atoms): 1,857 s on 16 vCPUs (AMD EPYC).", "HSE06-D3(BJ) single point, with a search for lower electronic states, 2 runs (129 atoms): 353 to 373 s each on 16 vCPUs (Intel Xeon).", "ωB97M-V single point, with a search for lower electronic states, 2 runs (129 atoms): 1,758 to 1,825 s each on 16 vCPUs (Intel Xeon).", "r²SCAN+rVV10 force constants by finite differences in the DFT code, 10 runs (109 to 129 atoms): 140 to 1,872 s each on 16 vCPUs (AMD EPYC, Intel Xeon).", "r²SCAN+rVV10 force constants by finite differences in the DFT code, 2 runs (12 to 20 atoms): 574 to 1,429 s each on 8 vCPUs (Intel Xeon)."]}